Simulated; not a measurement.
{"material": "amorphous SiO₂/largely crystalline HfO₂ with an oxide layer of 75% Ti and 25% W", "family": "dipole layers between amorphous silica and largely crystalline hafnia", "design": {"dopant": "W", "codopant": "Ti", "share": 75}, "added_cations_1e14_per_cm2": {"Ti": 5.44, "W": 1.81}, "method": "Learned potentials made this structure. NEP89 quenched the two films, and PET-MAD relaxed them, and then, with every mass set to 25 u, melted the middle of the stack at 5000 K, held it at 3200 K for 4.5 ps, cooled it to 1400 K in 9 ps and then to 100 K, and relaxed it. r²SCAN at 500 eV (PAW, Γ point, dipole correction) then relaxed it for up to 12 steps, towards 0.12 eV/Å. Atoms tagged 0 stayed where the potentials put them, and those tagged 2 moved as one body. The undoped stacks' and crystalline oxides' values were calculated beforehand in the DFT code, with the same PAW files. A threshold shift is the vacuum step of a blank, which is the same stack with a layer of HfO₂, less this stack's.", "check_against_measurements": "This method missed its check: for six elements, differences between mean shifts were 0.32 V off, where 0.25 was allowed and predicting no change gives 0.44. That supports a large change's direction, and not its size. The other quantities are unchecked. Measured with Ti alone, in other stacks: about +0.25 V for 1 nm of its oxide (Maeng et al., Applied Physics Letters 96, 082905, 2010). No measured shift was compared for W.", "limits": "There is no silicon channel, gate metal or fixed charge, and the layer was put at the interface by hand. The potentials have no explicit long-range electrostatics. PET-MAD's energies favour large dipoles more than r²SCAN's do, so it probably exaggerates differences between layers. The slab's free faces can set its gap. The melt's height is fixed by an assumed volume for each oxide, which the added thickness mostly repeats.", "note": "This is one small glass. Its step scatters from glass to glass by 0.6 to 1.2 V, depending on the layer, so only the mean of many is a prediction. A state's shares are as the DFT code divides it among the atoms, and another division would give other shares.", "zero_of_the_shifts": "The blank only adds HfO₂ to HfO₂, which should shift nothing, yet its vacuum step lies 0.26 ± 0.05 V from that of the stack with no layer, for an unknown cause. So the zero of these shifts is unsure by about that much, and those from the blank were mostly more negative than the measured ones. This layer's mean shift is negative from the blank and positive from the stack with no layer, so the calculation doesn't show which way it moves a threshold.", "threshold_shift_of_all_cells_V": {"mean": -0.244, "standard_error": 0.078, "cells": 125, "mean_from_the_stack_with_no_layer": 0.011}, "r2SCAN": {"vacuum_step_hafnia_less_silica_eV": -1.537, "slab_gap_eV": 3.31, "highest_filled_state_shares": {"Si": 0.0, "O": 0.95, "Hf": 0.05, "Ti": 0.0, "W": 0.0}, "lowest_empty_state_shares": {"Si": 0.01, "O": 0.31, "Hf": 0.02, "Ti": 0.29, "W": 0.37}, "threshold_shift_V": 0.029, "largest_force_left_eV_per_angstrom": 1.111, "dopants": {"Ti": {"effective_coordination_number": 4.64, "oxygen_bond_angstrom": 1.889, "share_of_its_oxygens_on_Si": 0.24, "share_of_its_oxygens_on_Hf": 0.48}, "W": {"effective_coordination_number": 4.46, "oxygen_bond_angstrom": 1.81, "share_of_its_oxygens_on_Si": 0.33, "share_of_its_oxygens_on_Hf": 0.44}}, "Si_O_Si_bridges": 43, "oxygens_on_one_Si": 10, "O_O_bonds": 0}, "structure_from_the_learned_potentials": {"cell_angstrom": [10.5, 10.5, 30.0], "elements": "Si O O O O O O Si O Si O O Si O Si Si O O O O O O O Si O Si Si Si O Si O O Si O Si O O O Si Si O O O O O O Si Si O O O O O O Si Si O O O O O Si Si O O O O Si O Si O Si O Hf Hf O Hf Hf Hf O O Hf Hf O O Hf Hf O Hf O O O O O O O Hf O Hf Hf O O O Hf O O O O O O Hf O O Hf O O O Hf O O O Hf O O O Hf O Hf O O O O O O O Hf Hf O Hf Hf O O O O O O Ti O O O Ti O O Ti O O O O O Ti O O Ti O O Ti W W O O", "tags": "00010101010100010110011010101001110000010110100111100011001011001011111012222121222122121121212221111221221122111111122222211221112121211221211111111111111111111111111111", "positions_angstrom": [[4.192, 7.309, 6.548], [10.113, 2.678, 7.224], [5.676, 0.878, 5.426], [3.976, 2.046, 13.536], [7.445, 2.252, 6.931], [3.077, 5.041, 12.262], [2.158, 2.069, 6.702], [7.057, 9.963, 13.641], [2.629, 6.923, 6.32], [10.393, 2.296, 12.149], [1.363, 6.406, 8.648], [2.589, 7.352, 10.79], [7.486, 5.762, 8.882], [6.693, 7.176, 8.769], [5.198, 10.013, 6.245], [8.223, 0.337, 9.997], [8.448, 8.192, 6.681], [7.741, 5.404, 10.447], [8.568, 7.763, 11.328], [10.499, 6.681, 6.281], [5.989, 3.708, 5.558], [3.368, 2.686, 10.966], [0.253, 8.293, 10.012], [3.377, 1.341, 7.498], [8.594, 9.369, 13.712], [1.363, 6.176, 7.02], [7.311, 2.475, 12.733], [5.959, 2.256, 6.308], [7.218, 1.065, 13.531], [1.162, 3.162, 7.384], [6.44, 9.789, 7.266], [9.18, 5.626, 12.795], [1.18, 6.962, 10.13], [9.269, 10.349, 11.134], [8.837, 1.728, 7.528], [5.156, 6.067, 6.188], [8.263, 9.516, 9.084], [6.666, 4.734, 7.928], [5.213, 7.354, 9.386], [0.277, 5.324, 12.649], [4.788, 8.552, 5.642], [4.423, 0.431, 11.559], [4.828, 6.255, 10.522], [4.737, 2.256, 7.408], [6.713, 0.508, 10.478], [1.644, 3.34, 8.939], [6.424, 5.077, 6.334], [5.623, 9.972, 11.106], [5.938, 2.661, 11.865], [1.072, 8.891, 14.833], [0.44, 3.7, 12.724], [8.926, 6.031, 8.199], [8.643, 1.626, 9.136], [3.774, 10.405, 6.914], [4.429, 2.007, 11.997], [8.086, 6.295, 11.788], [4.245, 7.67, 8.145], [7.83, 5.786, 5.833], [5.191, 8.799, 10.138], [1.404, 4.589, 6.697], [1.105, 6.052, 13.861], [9.802, 8.8, 11.211], [8.938, 6.659, 6.688], [8.978, 0.225, 6.916], [0.127, 1.112, 13.315], [2.813, 1.052, 8.995], [0.534, 5.848, 11.122], [2.169, 2.208, 9.996], [0.84, 1.835, 10.9], [3.635, 6.467, 11.659], [6.803, 6.381, 12.766], [8.029, 9.513, 7.474], [5.741, 7.136, 20.028], [9.557, 1.529, 24.148], [4.309, 9.362, 23.047], [0.81, 7.923, 24.571], [6.058, 1.527, 24.148], [3.528, 2.054, 15.448], [9.557, 6.778, 24.146], [4.297, 9.492, 20.876], [2.559, 8.245, 22.754], [7.807, 9.365, 23.05], [2.558, 6.775, 24.144], [4.22, 4.629, 20.85], [0.804, 5.482, 24.513], [0.808, 4.111, 23.045], [0.802, 8.219, 19.302], [7.803, 5.485, 24.52], [2.493, 0.517, 20.425], [0.821, 1.525, 20.404], [7.809, 2.677, 24.574], [10.071, 9.851, 18.726], [6.058, 2.997, 22.758], [9.89, 4.322, 18.662], [7.809, 7.926, 24.574], [4.307, 7.923, 24.572], [7.806, 4.115, 23.048], [1.16, 8.266, 17.255], [6.201, 9.848, 16.864], [5.905, 0.026, 20.501], [0.711, 6.759, 20.753], [2.558, 2.995, 22.753], [4.306, 2.674, 24.572], [4.432, 7.45, 18.648], [7.803, 0.236, 24.522], [9.546, 0.276, 22.563], [4.666, 8.868, 17.389], [6.02, 3.638, 18.969], [0.81, 2.673, 24.572], [2.553, 0.271, 22.562], [2.354, 5.457, 20.416], [0.018, 1.811, 17.388], [2.725, 7.362, 19.572], [4.955, 2.122, 18.214], [5.139, 3.561, 16.516], [2.209, 10.156, 18.684], [2.619, 6.3, 15.957], [0.808, 9.361, 23.046], [9.556, 8.25, 22.759], [6.053, 0.274, 22.562], [0.804, 0.232, 24.515], [4.308, 4.112, 23.045], [2.554, 5.521, 22.561], [7.8, 9.857, 20.896], [3.143, 2.707, 17.604], [6.058, 6.775, 24.147], [6.052, 5.524, 22.56], [6.12, 5.219, 20.331], [2.109, 0.754, 15.744], [2.228, 4.99, 18.456], [4.308, 0.232, 24.518], [7.616, 8.416, 17.309], [6.059, 8.248, 22.759], [4.334, 1.469, 20.08], [9.545, 5.525, 22.561], [9.687, 5.476, 20.388], [0.963, 10.35, 17.051], [9.557, 2.999, 22.759], [2.558, 1.526, 24.145], [9.701, 0.319, 20.421], [4.307, 5.481, 24.517], [9.778, 10.413, 15.734], [7.909, 4.552, 20.962], [0.77, 4.286, 20.922], [3.819, 7.151, 13.132], [0.854, 9.504, 20.943], [3.24, 4.6, 17.026], [6.343, 9.301, 12.382], [7.901, 3.157, 17.033], [7.407, 5.702, 18.546], [1.006, 7.149, 15.682], [0.23, 8.847, 12.537], [7.35, 3.671, 13.813], [3.185, 5.611, 14.049], [6.33, 0.505, 18.603], [4.956, 5.172, 14.45], [9.582, 7.048, 18.954], [7.26, 5.754, 15.995], [2.738, 3.935, 15.297], [8.44, 6.876, 17.416], [6.32, 9.525, 14.956], [9.886, 6.599, 16.206], [6.681, 5.306, 14.228], [4.763, 5.727, 17.703], [8.611, 1.87, 19.549], [6.407, 4.637, 17.268], [10.297, 9.964, 14.058], [9.242, 2.766, 18.134], [8.763, 2.426, 11.92], [5.022, 1.027, 16.455]]}, "structure_after_r2SCAN": {"cell_angstrom": [10.5, 10.5, 30.0], "elements": "Si O O O O O O Si O Si O O Si O Si Si O O O O O O O Si O Si Si Si O Si O O Si O Si O O O Si Si O O O O O O Si Si O O O O O O Si Si O O O O O Si Si O O O O Si O Si O Si O Hf Hf O Hf Hf Hf O O Hf Hf O O Hf Hf O Hf O O O O O O O Hf O Hf Hf O O O Hf O O O O O O Hf O O Hf O O O Hf O O O Hf O O O Hf O Hf O O O O O O O Hf Hf O Hf Hf O O O O O O Ti O O O Ti O O Ti O O O O O Ti O O Ti O O Ti W W O O", "tags": "00010101010100010110011010101001110000010110100111100011001011001011111012222121222122121121212221111221221122111111122222211221112121211221211111111111111111111111111111", "positions_angstrom": [[4.192, 7.309, 6.548], [10.113, 2.678, 7.224], [5.676, 0.878, 5.426], [3.956, 2.056, 13.561], [7.445, 2.252, 6.931], [3.123, 5.063, 12.26], [2.158, 2.069, 6.702], [7.09, 9.991, 13.731], [2.629, 6.923, 6.32], [10.385, 2.276, 12.153], [1.363, 6.406, 8.648], [2.594, 7.365, 10.774], [7.486, 5.762, 8.882], [6.693, 7.176, 8.769], [5.198, 10.013, 6.245], [8.206, 0.339, 9.992], [8.448, 8.192, 6.681], [7.757, 5.402, 10.445], [8.574, 7.774, 11.321], [10.499, 6.681, 6.281], [5.989, 3.708, 5.558], [3.353, 2.657, 10.989], [0.255, 8.303, 10.002], [3.377, 1.341, 7.498], [8.621, 9.365, 13.834], [1.363, 6.176, 7.02], [7.314, 2.48, 12.757], [5.959, 2.256, 6.308], [7.265, 1.088, 13.584], [1.162, 3.162, 7.384], [6.44, 9.789, 7.266], [9.199, 5.652, 12.794], [1.179, 6.972, 10.126], [9.248, 10.357, 11.133], [8.837, 1.728, 7.528], [5.156, 6.067, 6.188], [8.263, 9.516, 9.084], [6.666, 4.734, 7.928], [5.213, 7.354, 9.386], [0.292, 5.315, 12.654], [4.788, 8.552, 5.642], [4.432, 0.402, 11.613], [4.825, 6.23, 10.494], [4.737, 2.256, 7.408], [6.695, 0.49, 10.474], [1.644, 3.34, 8.939], [6.424, 5.077, 6.334], [5.643, 9.95, 11.162], [5.929, 2.627, 11.901], [1.158, 8.831, 14.756], [0.44, 3.686, 12.71], [8.926, 6.031, 8.199], [8.643, 1.626, 9.136], [3.774, 10.405, 6.914], [4.418, 1.982, 12.021], [8.103, 6.304, 11.777], [4.245, 7.67, 8.145], [7.83, 5.786, 5.833], [5.203, 8.764, 10.205], [1.404, 4.589, 6.697], [1.155, 5.985, 13.869], [9.801, 8.816, 11.197], [8.938, 6.659, 6.688], [8.978, 0.225, 6.916], [0.115, 1.097, 13.327], [2.813, 1.052, 8.995], [0.562, 5.851, 11.13], [2.159, 2.2, 9.998], [0.826, 1.821, 10.896], [3.654, 6.488, 11.626], [6.803, 6.401, 12.731], [8.029, 9.513, 7.474], [5.379, 7.126, 19.771], [9.553, 1.846, 24.289], [4.305, 9.68, 23.188], [0.807, 8.241, 24.712], [6.054, 1.845, 24.289], [3.546, 2.122, 15.473], [9.553, 7.096, 24.288], [4.293, 9.797, 21.062], [2.555, 8.563, 22.895], [7.803, 9.683, 23.191], [2.555, 7.093, 24.285], [4.204, 4.816, 21.069], [0.801, 5.8, 24.654], [0.804, 4.429, 23.186], [0.763, 8.475, 19.456], [7.799, 5.802, 24.661], [2.504, 0.78, 20.558], [0.818, 1.783, 20.493], [7.805, 2.995, 24.715], [10.056, 10.11, 18.855], [6.055, 3.315, 22.9], [9.903, 4.551, 18.769], [7.806, 8.244, 24.716], [4.304, 8.241, 24.714], [7.803, 4.432, 23.189], [1.208, 8.499, 17.362], [6.078, 9.915, 16.972], [5.889, 0.296, 20.63], [0.661, 7.035, 20.904], [2.554, 3.313, 22.894], [4.302, 2.992, 24.714], [4.04, 7.326, 18.374], [7.799, 0.553, 24.664], [9.542, 0.594, 22.704], [4.532, 8.952, 17.454], [5.9, 3.887, 19.026], [0.807, 2.991, 24.713], [2.55, 0.589, 22.703], [2.395, 5.792, 20.587], [0.007, 2.034, 17.45], [2.652, 7.719, 19.785], [4.956, 2.278, 18.262], [5.164, 3.607, 16.569], [2.207, 10.431, 18.817], [2.666, 6.444, 16.04], [0.805, 9.679, 23.187], [9.553, 8.567, 22.9], [6.05, 0.592, 22.704], [0.801, 0.55, 24.656], [4.304, 4.43, 23.186], [2.551, 5.838, 22.702], [7.792, 10.135, 21.038], [3.126, 2.883, 17.657], [6.054, 7.093, 24.288], [6.048, 5.842, 22.702], [6.044, 5.391, 20.404], [2.096, 0.877, 15.799], [2.731, 5.478, 18.568], [4.305, 0.55, 24.659], [7.605, 8.562, 17.369], [6.055, 8.566, 22.9], [4.335, 1.722, 20.169], [9.542, 5.842, 22.703], [9.693, 5.715, 20.515], [0.978, 10.635, 17.212], [9.554, 3.317, 22.9], [2.554, 1.844, 24.286], [9.704, 0.588, 20.556], [4.304, 5.799, 24.658], [9.947, 10.383, 15.793], [7.886, 4.868, 21.07], [0.82, 4.583, 21.023], [3.823, 7.195, 13.093], [0.834, 9.779, 21.082], [3.415, 4.685, 16.972], [6.391, 9.335, 12.455], [7.894, 3.303, 17.136], [7.409, 5.85, 18.538], [1.067, 7.334, 15.858], [0.225, 8.874, 12.523], [7.337, 3.706, 13.802], [3.166, 5.686, 14.009], [6.26, 0.623, 18.683], [4.968, 5.255, 14.469], [9.563, 7.258, 19.057], [7.358, 5.821, 15.939], [2.799, 4.04, 15.315], [8.474, 7.052, 17.498], [6.328, 9.63, 15.061], [9.932, 6.771, 16.32], [6.688, 5.356, 14.211], [4.936, 5.894, 17.253], [8.6, 2.123, 19.654], [6.434, 4.862, 17.241], [10.345, 9.933, 14.084], [9.246, 2.996, 18.231], [8.757, 2.43, 11.93], [4.967, 1.107, 16.529]]}, "run_times": ["melt and quench of 2 cells with the learned potential PET-MAD, 64 runs (170 atoms): 3,708 to 6,446 s each on 4 vCPUs (AMD EPYC).", "r²SCAN relaxation, 128 runs (170 atoms): 111 to 1,023 s each on 16 vCPUs (AMD EPYC, Intel Xeon).", "HSE06 single point, 4 runs (170 atoms): 633 to 946 s each on 16 vCPUs (AMD EPYC, Intel Xeon)."]}